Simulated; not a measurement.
{"fragment": "CCHCHC(C)CHC", "formula": "C7H3", "face": "Rh(111)", "about": "Part of a network of reactions for the thermal atomic layer deposition of Rh on itself. The slab was cut from the crystal at rev-vdW-DF2's lattice (a = 3.811 Å), and is 6.6 Å thick, with its lowest 50% of atoms held. In rev-vdW-DF2's tests of this slab with Cl, CO and an adatom, a finer k-mesh than the energies' moved an energy of adsorption by up to 0.01 eV (0.6%), a wider cell (where the site was the same) by 0.04 eV (2.1%), and more held layers by 0.06 eV (3.0%), where the percentages are of those energies' mean size. The clean slab has no moment in rev-vdW-DF2, but r²SCAN+rVV10 has a magnetic state that is 3 meV an atom lower, which isn't used.", "method": "Plane-wave PAW DFT. rev-vdW-DF2 made the structures and vibrations, from starts that learned potentials proposed, and r²SCAN+rVV10, optB88-vdW and RPBE are single points on those structures. optB88-vdW is close kin to rev-vdW-DF2, so their agreement shows little, and RPBE has no dispersion, so it binds large fragments too weakly. A star marks what is adsorbed. Each fragment is alone in its cell on a clean face, where a film that grows is crowded and rough. Energies are electronic, with no zero-point energy unless they say so. The slab is Rh64, with its lowest 32 atoms held, in a cell of 1.01 nm² by 25 Å, with a dipole correction. Its k-mesh is 2×2 shifted for structures and 3×3 shifted for energies, which are extrapolated from a Gaussian smearing of 0.2 eV. Each energy had a search for lower electronic states. rev-vdW-DF2's also tested for a magnet, and the other methods have spin only where it found one. Free molecules and solids were relaxed in rev-vdW-DF2 too, in cells and meshes of their own, and each method has one cutoff for them and the slab. Atoms count as bonded within 1.22 times the sum of their covalent radii plus 0.1 Å, and hollows of different stacking aren't told apart. Wavenumbers are with the slab held still, so by the reduced mass the stretch of a bond to one of its atoms is too low, by up to about half where that atom is much the lighter.", "search": "The learned potential PET-MAD relaxed 112 starts, which were made by docking it at random sites. It then tried 96 changes to the lowest. Another learned potential relaxed 144 more starts. DFT relaxed 4 of the proposed structures.", "known_errors": ["Against 9 binding energies of H, O and small molecules on Ru, Rh and Ir, derived from measurements, the mean absolute error was 0.33 eV (29% of the mean size) in rev-vdW-DF2, 0.49 (43%) in r²SCAN+rVV10, 0.33 (29%) in optB88-vdW and 0.29 (25%) in RPBE. In rev-vdW-DF2, all of them were too strong. RPBE's error is mostly that of NH₃ and two alkanes, which it binds too weakly or not at all. In rev-vdW-DF2, 7 differences between them of over 0.2 eV (0.61 on average) were 25% off, and 100% had the right sign. So rev-vdW-DF2 missed our pass mark (0.2 eV and 25%, with differences under 50% off and 85% right in sign). Trends between faces are barely tested. No measured case had a halogen, a precursor or a large ligand, or was on Mo or a compound.", "A random 75 early fragments were searched again, about three times as hard and from another seed. In rev-vdW-DF2 that found a state over 0.1 eV lower (3% of a mean formation energy) in 6 of them, by at most 0.8 eV. The larger ones among them had had about 50 to 65 starts on PET-MAD, where later ones have 112."], "first_starts_that_became_something_else_on_PET-MAD": {"cyclo[C(C)CHCCCHCH]*": 4, "CCHCHCCCHC*": 4, "cyclo[CCH(C(C)(CHC))CH]*": 3, "cyclo[C(CHC)CCCHCH]*": 2, "others": 3}, "formation_energy_eV": {"reaction": "7 CH4(g) → CCHCHC(C)CHC* + 12.5 H2(g)", "rev-vdW-DF2": 7.35, "r²SCAN+rVV10": 8.13, "optB88-vdW": 7.57, "RPBE": 9.73, "range": "2.38 eV, 29% of their mean size (0.78 eV without RPBE)", "signs": "agree"}, "in_rev-vdW-DF2": {"bonded": "C to 3 Rh (×3); C to 1 Rh (×2)", "bonds_to_the_slab_Å": {"C1–Rh(s)": [1.95, 1.97, 2.04], "C6–Rh(s)": [2.28], "C7–Rh(s)": [1.97, 1.97, 2.04], "C8–Rh(s)": [2.32], "C10–Rh(s)": [1.96, 2.0, 2.03]}, "own_bonds_Å": {"C1–C2": 1.44, "C2–C4": 1.36, "C4–C6": 1.47, "C6–C7": 1.46, "C6–C8": 1.47, "C8–C10": 1.43}, "bader_charge_e": -0.86, "bader_charges_e": {"C1": -0.32, "C2": 0.01, "C4": 0.0, "C6": -0.03, "C7": -0.32, "C8": -0.05, "C10": -0.33}, "work_function_eV": {"clean": 5.43, "with_it": 4.64}, "d_band_centre_of_the_bonded_atoms_when_clean_eV": -1.77, "largest_move_of_a_slab_atom_Å": 0.15, "wavenumbers_cm-1": "143 213 252 306 356 387 414 439 477 506 514 552 597 628 716 764 777 898 907 1083 1100 1126 1157 1192 1307 1350 1505 3056 3060 3075", "poses_and_their_eV_above_it_on_the_structures_mesh": [["C to 3 Rh (×3); C to 1 Rh (×2)", 0.0], ["C to 3 Rh (×3); C to 1 Rh (×2)", 0.15], ["C to 3 Rh (×3); C to 1 Rh (×2)", 0.31], ["C to 3 Rh (×3); C to 1 Rh (×2)", 0.44]], "structure_Å": "C1 0.00 0.00 1.28; C2 0.01 0.21 2.71; H3 -0.04 -0.65 3.38; C4 0.07 1.49 3.16; H5 -0.02 1.73 4.22; C6 0.29 2.58 2.20; C7 1.42 2.59 1.28; C8 -0.44 3.86 2.21; H9 -1.17 4.08 2.99; C10 0.06 4.82 1.28; Rh(s) 1.42 -0.68 0.09; Rh(s) -0.01 1.68 0.13; Rh(s) -1.38 -0.67 0.08; Rh(s) 2.76 1.71 0.15; Rh(s) 1.45 4.11 0.03; Rh(s) -1.37 4.00 0.09; Rh(s) 0.01 6.41 0.14"}, "run_times": ["a search for a fragment's poses with the learned potential PET-MAD (74 atoms): 777 s on 16 vCPUs (Intel Xeon).", "relaxations with a learned potential, and not DFT (74 atoms): 25 s on one shared H100.", "rev-vdW-DF2 relaxation of a slab, 5 runs (64 to 74 atoms): 27 to 263 s each on 16 vCPUs (AMD EPYC, Intel Xeon).", "rev-vdW-DF2 single point on a slab, with a search for lower electronic states, 3 runs (64 to 74 atoms): 18 to 443 s each on 16 vCPUs (AMD EPYC, Intel Xeon).", "r²SCAN+rVV10 single point on a slab, with a search for lower electronic states, 2 runs (64 to 74 atoms): 101 to 417 s each on 16 vCPUs (AMD EPYC, Intel Xeon).", "optB88-vdW single point on a slab, with a search for lower electronic states, 2 runs (64 to 74 atoms): 40 to 179 s each on 16 vCPUs (AMD EPYC, Intel Xeon).", "RPBE single point on a slab, with a search for lower electronic states, 2 runs (64 to 74 atoms): 29 to 36 s each on 16 vCPUs (AMD EPYC).", "rev-vdW-DF2 force constants of an adsorbate by finite differences in the DFT code, 2 runs (74 atoms): 449 to 475 s each on 16 vCPUs (AMD EPYC)."]}